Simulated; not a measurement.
{"material": "amorphous In₀.₈Y₀.₂O₁.₅ on GaN", "family": "amorphous insulators on GaN and silicon carbide", "design": {"channel": "GaN", "host": "In", "guest": "Y", "share": 0.2, "nitrogen": 0}, "what": "one periodic stack of partly crystallised In₀.₈Y₀.₂O₁.₅ and GaN(0001), with two interfaces", "formula": "Ga120In40Y10H18N120O84", "method": "Quenched from the melt with the learned potential PET-MAD, and partly relaxed in r²SCAN with the channel's inner planes held. The barriers use this stack's line-up, HSE06 edges for the channel, and dielectric-dependent PBE0 edges for the vibrating glass. The channel is two mirrored halves, whose backs are capped with hydrogen and face each other across a gap.", "check_against_measurements": {"summary": "Barriers for holes were compared with 18 photoemission values from three groups, mostly of simple oxides on GaN. A change of insulator within one group's values was 0.63 eV off, against 1.03 eV for predicting no change, but among the metal oxides alone it was hardly better than predicting no change. Barriers for electrons failed the same check (1.6 eV off, no better than no change), and oxynitrides, the interface's own dipole and the other properties are unchecked.", "properties": {"barrier for holes": {"bar": "missed, with an error in a change of 0.63 eV, where 0.5 was allowed and predicting no change gives 1.03", "least_change_taken_as_resolved": "0.65 eV"}}, "failed": {"barrier for electrons": "an error in a change of 1.63 eV, against a bar of 0.50 and 1.60 for predicting no change"}}, "known_limit": "Against 12 measured cases on GaN and SiC, ten of this method's conduction edges were within about 0.8 eV, as often high as low. MgO's was about 3 eV too low, and that of an oxide of Al and Ti 1.5 eV too high. So a change in the barrier for electrons between insulators was no better than predicting none.", "caveats": ["By our own rule, a cell is partly crystallised if its cations' strongest Bragg peak is over half a perfect crystal's. Glassy ones have 0.15 to 0.4 of it, and some lie between.", "The hybrid's gaps of these glasses can miss those of real films by about 2 eV either way. Silica's is 9.9 eV against a measured 8.9 (Afanas'ev and Stesmans, 2000), and MgO's barriers on GaN are 2.3 eV for holes and 0.1 for electrons, against a measured 1.2 and 2.8 (Supardan and colleagues, 2019)."], "quench_ps": 13.8, "partly_crystallised": true, "strongest_bragg_peak_of_the_cations": 0.514, "barriers_ev": {"electrons": -1.302, "holes": 1.238}, "r2scan_gap_at_one_k_point_ev": 1.67, "largest_force_left_ev_angstrom": 0.072, "structure_from_learned_potential": {"lattice_angstrom": [[9.567, 5.524, 0.0], [-9.567, 5.524, 0.0], [0.0, 0.0, 47.648]], "sites_fractional": [["Ga", 0.0038, 0.5018, 0.5897], ["Ga", 0.1683, 0.8344, 0.5896], ["Ga", 0.002, 0.0017, 0.5895], ["Ga", 0.1692, 0.3365, 0.588], ["Ga", 0.3335, 0.6673, 0.5891], ["Ga", 0.335, 0.1681, 0.5892], ["Ga", 0.5031, 0.5027, 0.5894], ["Ga", 0.6713, 0.8365, 0.5893], ["Ga", 0.5016, 0.0026, 0.5892], ["Ga", 0.6671, 0.3401, 0.5878], ["Ga", 0.8351, 0.6702, 0.5899], ["Ga", 0.8355, 0.1695, 0.5867], ["N", 0.1694, 0.6695, 0.5753], ["N", 0.3351, 0.0015, 0.5758], ["N", 0.1674, 0.168, 0.5756], ["N", 0.336, 0.5022, 0.5755], ["N", 0.5023, 0.8353, 0.5762], ["N", 0.4986, 0.3347, 0.5748], ["N", 0.6689, 0.6691, 0.5757], ["N", 0.8365, 0.002, 0.5751], ["N", 0.6671, 0.1703, 0.5753], ["N", 0.8375, 0.5048, 0.5757], ["N", 0.0014, 0.8358, 0.5758], ["N", 0.0033, 0.3364, 0.5748], ["Ga", 0.1671, 0.6671, 0.5347], ["Ga", 0.3334, 0.0001, 0.5348], ["Ga", 0.1665, 0.1665, 0.5347], ["Ga", 0.3341, 0.5004, 0.5346], ["Ga", 0.5002, 0.8335, 0.5349], ["Ga", 0.4995, 0.3334, 0.5343], ["Ga", 0.6671, 0.6669, 0.5348], ["Ga", 0.8339, 0.9997, 0.5344], ["Ga", 0.6662, 0.167, 0.5344], ["Ga", 0.8345, 0.5012, 0.5348], ["Ga", 0.0001, 0.8335, 0.5349], ["Ga", 0.0009, 0.3344, 0.5342], ["N", 0.0, 0.5, 0.5209], ["N", 0.1667, 0.8333, 0.5209], ["N", 0.0, 0.0, 0.5209], ["N", 0.1667, 0.3333, 0.5209], ["N", 0.3333, 0.6667, 0.5209], ["N", 0.3333, 0.1667, 0.5209], ["N", 0.5, 0.5, 0.5209], ["N", 0.6667, 0.8333, 0.5209], ["N", 0.5, 0.0, 0.5209], ["N", 0.6667, 0.3333, 0.5209], ["N", 0.8333, 0.6667, 0.5209], ["N", 0.8333, 0.1667, 0.5209], ["Ga", 0.0, 0.5, 0.4798], ["Ga", 0.1667, 0.8333, 0.4798], ["Ga", 0.0, 0.0, 0.4798], ["Ga", 0.1667, 0.3333, 0.4798], ["Ga", 0.3333, 0.6667, 0.4798], ["Ga", 0.3333, 0.1667, 0.4798], ["Ga", 0.5, 0.5, 0.4798], ["Ga", 0.6667, 0.8333, 0.4798], ["Ga", 0.5, 0.0, 0.4798], ["Ga", 0.6667, 0.3333, 0.4798], ["Ga", 0.8333, 0.6667, 0.4798], ["Ga", 0.8333, 0.1667, 0.4798], ["N", 0.1667, 0.6667, 0.4664], ["N", 0.3333, 1.0, 0.4664], ["N", 0.1667, 0.1667, 0.4664], ["N", 0.3333, 0.5, 0.4664], ["N", 0.5, 0.8333, 0.4664], ["N", 0.5, 0.3333, 0.4664], ["N", 0.6667, 0.6667, 0.4664], ["N", 0.8333, 1.0, 0.4664], ["N", 0.6667, 0.1667, 0.4664], ["N", 0.8333, 0.5, 0.4664], ["N", 0.0, 0.8333, 0.4664], ["N", 1.0, 0.3333, 0.4664], ["Ga", 0.1667, 0.6667, 0.4253], ["Ga", 0.3333, 1.0, 0.4253], ["Ga", 0.1667, 0.1667, 0.4253], ["Ga", 0.3333, 0.5, 0.4253], ["Ga", 0.5, 0.8333, 0.4253], ["Ga", 0.5, 0.3333, 0.4253], ["Ga", 0.6667, 0.6667, 0.4253], ["Ga", 0.8333, 1.0, 0.4253], ["Ga", 0.6667, 0.1667, 0.4253], ["Ga", 0.8333, 0.5, 0.4253], ["Ga", 0.0, 0.8333, 0.4253], ["Ga", 1.0, 0.3333, 0.4253], ["N", 0.0, 0.5, 0.4119], ["N", 0.1667, 0.8333, 0.4119], ["N", 0.0, 0.0, 0.4119], ["N", 0.1667, 0.3333, 0.4119], ["N", 0.3333, 0.6667, 0.4119], ["N", 0.3333, 0.1667, 0.4119], ["N", 0.5, 0.5, 0.4119], ["N", 0.6667, 0.8333, 0.4119], ["N", 0.5, 0.0, 0.4119], ["N", 0.6667, 0.3333, 0.4119], ["N", 0.8333, 0.6667, 0.4119], ["N", 0.8333, 0.1667, 0.4119], ["Ga", 0.0, 0.5, 0.3708], ["Ga", 0.1667, 0.8333, 0.3708], ["Ga", 0.0, 0.0, 0.3708], ["Ga", 0.1667, 0.3333, 0.3708], ["Ga", 0.3333, 0.6667, 0.3708], ["Ga", 0.3333, 0.1667, 0.3708], ["Ga", 0.5, 0.5, 0.3708], ["Ga", 0.6667, 0.8333, 0.3708], ["Ga", 0.5, 0.0, 0.3708], ["Ga", 0.6667, 0.3333, 0.3708], ["Ga", 0.8333, 0.6667, 0.3708], ["Ga", 0.8333, 0.1667, 0.3708], ["N", 0.1667, 0.6667, 0.3574], ["N", 0.3333, 1.0, 0.3574], ["N", 0.1667, 0.1667, 0.3574], ["N", 0.3333, 0.5, 0.3574], ["N", 0.5, 0.8333, 0.3574], ["N", 0.5, 0.3333, 0.3574], ["N", 0.6667, 0.6667, 0.3574], ["N", 0.8333, 1.0, 0.3574], ["N", 0.6667, 0.1667, 0.3574], ["N", 0.8333, 0.5, 0.3574], ["N", 0.0, 0.8333, 0.3574], ["N", 1.0, 0.3333, 0.3574], ["H", 0.3333, 1.0, 0.336], ["H", 0.1667, 0.1667, 0.336], ["H", 0.3333, 0.5, 0.336], ["H", 0.5, 0.8333, 0.336], ["H", 0.6667, 0.6667, 0.336], ["H", 0.6667, 0.1667, 0.336], ["H", 0.8333, 0.5, 0.336], ["H", 0.0, 0.8333, 0.336], ["H", 1.0, 0.3333, 0.336], ["Ga", 0.9952, 0.4969, 0.0004], ["Ga", 0.1619, 0.8281, 0.0008], ["Ga", 0.9966, 0.9954, 0.0007], ["Ga", 0.1619, 0.3303, 0.9993], ["Ga", 0.3281, 0.6597, 0.9989], ["Ga", 0.3258, 0.1629, 0.9984], ["Ga", 0.4955, 0.4933, 0.0003], ["Ga", 0.6619, 0.8288, 0.0004], ["Ga", 0.4951, 0.9943, 0.9985], ["Ga", 0.667, 0.3313, 0.9984], ["Ga", 0.8265, 0.6655, 0.9998], ["Ga", 0.8309, 0.1602, 0.0017], ["N", 0.1631, 0.6617, 0.0136], ["N", 0.3297, 0.998, 0.0128], ["N", 0.1627, 0.1648, 0.0133], ["N", 0.3295, 0.4956, 0.0134], ["N", 0.4935, 0.8288, 0.0129], ["N", 0.4977, 0.3261, 0.0126], ["N", 0.6597, 0.6615, 0.0141], ["N", 0.8299, 0.9938, 0.0144], ["N", 0.6623, 0.1623, 0.0125], ["N", 0.8288, 0.4981, 0.013], ["N", 0.9959, 0.8286, 0.0139], ["N", 0.9965, 0.3307, 0.0136], ["Ga", 0.1666, 0.6661, 0.0543], ["Ga", 0.3333, 0.0004, 0.0538], ["Ga", 0.1667, 0.1668, 0.0541], ["Ga", 0.333, 0.4998, 0.0541], ["Ga", 0.499, 0.8328, 0.0539], ["Ga", 0.4999, 0.332, 0.0537], ["Ga", 0.6659, 0.666, 0.0545], ["Ga", 0.833, 0.9989, 0.0548], ["Ga", 0.6655, 0.1662, 0.0539], ["Ga", 0.8326, 0.4997, 0.054], ["Ga", 0.9994, 0.8326, 0.0545], ["Ga", 0.0003, 0.3334, 0.0544], ["N", 0.0, 0.5, 0.0679], ["N", 0.1667, 0.8333, 0.0679], ["N", 0.0, 0.0, 0.0679], ["N", 0.1667, 0.3333, 0.0679], ["N", 0.3333, 0.6667, 0.0679], ["N", 0.3333, 0.1667, 0.0679], ["N", 0.5, 0.5, 0.0679], ["N", 0.6667, 0.8333, 0.0679], ["N", 0.5, 0.0, 0.0679], ["N", 0.6667, 0.3333, 0.0679], ["N", 0.8333, 0.6667, 0.0679], ["N", 0.8333, 0.1667, 0.0679], ["Ga", 0.0, 0.5, 0.109], ["Ga", 0.1667, 0.8333, 0.109], ["Ga", 0.0, 0.0, 0.109], ["Ga", 0.1667, 0.3333, 0.109], ["Ga", 0.3333, 0.6667, 0.109], ["Ga", 0.3333, 0.1667, 0.109], ["Ga", 0.5, 0.5, 0.109], ["Ga", 0.6667, 0.8333, 0.109], ["Ga", 0.5, 0.0, 0.109], ["Ga", 0.6667, 0.3333, 0.109], ["Ga", 0.8333, 0.6667, 0.109], ["Ga", 0.8333, 0.1667, 0.109], ["N", 0.1667, 0.6667, 0.1225], ["N", 0.3333, 1.0, 0.1225], ["N", 0.1667, 0.1667, 0.1225], ["N", 0.3333, 0.5, 0.1225], ["N", 0.5, 0.8333, 0.1225], ["N", 0.5, 0.3333, 0.1225], ["N", 0.6667, 0.6667, 0.1225], ["N", 0.8333, 1.0, 0.1225], ["N", 0.6667, 0.1667, 0.1225], ["N", 0.8333, 0.5, 0.1225], ["N", 0.0, 0.8333, 0.1225], ["N", 1.0, 0.3333, 0.1225], ["Ga", 0.1667, 0.6667, 0.1635], ["Ga", 0.3333, 1.0, 0.1635], ["Ga", 0.1667, 0.1667, 0.1635], ["Ga", 0.3333, 0.5, 0.1635], ["Ga", 0.5, 0.8333, 0.1635], ["Ga", 0.5, 0.3333, 0.1635], ["Ga", 0.6667, 0.6667, 0.1635], ["Ga", 0.8333, 1.0, 0.1635], ["Ga", 0.6667, 0.1667, 0.1635], ["Ga", 0.8333, 0.5, 0.1635], ["Ga", 0.0, 0.8333, 0.1635], ["Ga", 1.0, 0.3333, 0.1635], ["N", 0.0, 0.5, 0.177], ["N", 0.1667, 0.8333, 0.177], ["N", 0.0, 0.0, 0.177], ["N", 0.1667, 0.3333, 0.177], ["N", 0.3333, 0.6667, 0.177], ["N", 0.3333, 0.1667, 0.177], ["N", 0.5, 0.5, 0.177], ["N", 0.6667, 0.8333, 0.177], ["N", 0.5, 0.0, 0.177], ["N", 0.6667, 0.3333, 0.177], ["N", 0.8333, 0.6667, 0.177], ["N", 0.8333, 0.1667, 0.177], ["Ga", 0.0, 0.5, 0.218], ["Ga", 0.1667, 0.8333, 0.218], ["Ga", 0.0, 0.0, 0.218], ["Ga", 0.1667, 0.3333, 0.218], ["Ga", 0.3333, 0.6667, 0.218], ["Ga", 0.3333, 0.1667, 0.218], ["Ga", 0.5, 0.5, 0.218], ["Ga", 0.6667, 0.8333, 0.218], ["Ga", 0.5, 0.0, 0.218], ["Ga", 0.6667, 0.3333, 0.218], ["Ga", 0.8333, 0.6667, 0.218], ["Ga", 0.8333, 0.1667, 0.218], ["N", 0.1667, 0.6667, 0.2315], ["N", 0.3333, 1.0, 0.2315], ["N", 0.1667, 0.1667, 0.2315], ["N", 0.3333, 0.5, 0.2315], ["N", 0.5, 0.8333, 0.2315], ["N", 0.5, 0.3333, 0.2315], ["N", 0.6667, 0.6667, 0.2315], ["N", 0.8333, 1.0, 0.2315], ["N", 0.6667, 0.1667, 0.2315], ["N", 0.8333, 0.5, 0.2315], ["N", 0.0, 0.8333, 0.2315], ["N", 1.0, 0.3333, 0.2315], ["H", 0.3333, 1.0, 0.2529], ["H", 0.1667, 0.1667, 0.2529], ["H", 0.3333, 0.5, 0.2529], ["H", 0.5, 0.8333, 0.2529], ["H", 0.6667, 0.6667, 0.2529], ["H", 0.6667, 0.1667, 0.2529], ["H", 0.8333, 0.5, 0.2529], ["H", 0.0, 0.8333, 0.2529], ["H", 1.0, 0.3333, 0.2529], ["O", 0.8531, 0.1276, 0.9044], ["O", 0.9161, 0.4499, 0.797], ["O", 0.1751, 0.3652, 0.9028], ["O", 0.321, 0.9612, 0.8457], ["In", 0.3891, 0.0606, 0.7651], ["In", 0.8308, 0.5711, 0.8257], ["In", 0.3201, 0.3499, 0.9351], ["O", 0.1764, 0.1316, 0.8521], ["Y", 0.998, 0.6402, 0.766], ["In", 0.1887, 0.002, 0.6534], ["In", 0.815, 0.8169, 0.7669], ["O", 0.35, 0.4953, 0.6823], ["In", 0.3603, 0.3468, 0.712], ["In", 0.8276, 0.0279, 0.8208], ["In", 0.4799, 0.1511, 0.6999], ["O", 0.2249, 0.8838, 0.7444], ["O", 0.451, 0.5461, 0.9084], ["In", 0.3356, 0.3036, 0.8231], ["O", 0.3032, 0.9765, 0.9128], ["O", 0.8576, 0.0271, 0.6813], ["In", 0.3159, 0.0967, 0.8768], ["O", 0.0314, 0.0453, 0.7359], ["O", 0.4323, 0.2248, 0.7361], ["In", 0.8303, 0.8436, 0.6565], ["In", 0.0465, 0.4028, 0.8197], ["In", 0.3424, 0.5064, 0.7674], ["Y", 0.5236, 0.1251, 0.8259], ["O", 0.2065, 0.3306, 0.7407], ["O", 0.4895, 0.4751, 0.962], ["O", 0.5657, 0.0363, 0.7434], ["Y", 0.2745, 0.7575, 0.714], ["O", 0.9633, 0.9564, 0.7979], ["O", 0.4063, 0.2699, 0.9049], ["In", 0.0035, 0.663, 0.6512], ["O", 0.0199, 0.9932, 0.9039], ["O", 0.5091, 0.4968, 0.6276], ["Y", 0.8498, 0.7758, 0.8826], ["O", 0.7088, 0.8251, 0.9087], ["O", 0.3931, 0.4735, 0.8507], ["O", 0.9981, 0.729, 0.9102], ["In", 0.5062, 0.8308, 0.6469], ["In", 0.6204, 0.65, 0.938], ["O", 0.6757, 0.8389, 0.7977], ["O", 0.1416, 0.6402, 0.6794], ["In", 0.614, 0.4327, 0.764], ["In", 0.5407, 0.6752, 0.7086], ["O", 0.869, 0.2158, 0.7285], ["In", 0.8135, 0.2705, 0.8735], ["O", 0.291, 0.9753, 0.69], ["O", 0.6621, 0.8271, 0.9623], ["O", 0.4811, 0.4637, 0.7944], ["O", 0.5162, 0.0078, 0.6285], ["O", 0.4457, 0.9468, 0.7958], ["In", 0.6664, 0.5049, 0.6555], ["O", 0.8179, 0.9347, 0.8579], ["O", 0.97, 0.2481, 0.8503], ["O", 0.0893, 0.5791, 0.7341], ["O", 0.8045, 0.664, 0.9616], ["O", 0.1365, 0.76, 0.802], ["In", 0.9919, 0.1739, 0.6492], ["In", 0.6996, 0.0201, 0.7104], ["In", 0.8023, 0.2527, 0.9353], ["O", 0.3085, 0.647, 0.96], ["Y", 0.6479, 0.9411, 0.8798], ["O", 0.5072, 0.8402, 0.6901], ["O", 0.8351, 0.677, 0.629], ["O", 0.6387, 0.1689, 0.9028], ["O", 0.3421, 0.6647, 0.628], ["O", 0.4808, 0.9913, 0.9593], ["O", 0.4911, 0.3301, 0.6798], ["O", 0.8337, 0.1382, 0.9636], ["O", 0.172, 0.3394, 0.6277], ["In", 0.0831, 0.9083, 0.7171], ["O", 0.6819, 0.849, 0.628], ["O", 0.3909, 0.6687, 0.7975], ["In", 0.1126, 0.9355, 0.9352], ["O", 0.1617, 0.8351, 0.6279], ["O", 0.0095, 0.8453, 0.6759], ["O", 0.6845, 0.8522, 0.7379], ["O", 0.6849, 0.0963, 0.8446], ["O", 0.0258, 0.5111, 0.6275], ["In", 0.1858, 0.5109, 0.6548], ["Y", 0.1201, 0.927, 0.8221], ["In", 0.6841, 0.1964, 0.6442], ["O", 0.2233, 0.6567, 0.9059], ["In", 0.31, 0.7696, 0.824], ["O", 0.6735, 0.6757, 0.6784], ["O", 0.1826, 0.1842, 0.6797], ["O", 0.4807, 0.27, 0.85], ["In", 0.0456, 0.1692, 0.8818], ["O", 0.6607, 0.3467, 0.6262], ["O", 0.7106, 0.5596, 0.907], ["In", 0.5281, 0.8491, 0.7685], ["O", 0.0022, 0.0066, 0.6292], ["O", 0.8347, 0.5044, 0.6745], ["O", 0.585, 0.2441, 0.7864], ["Y", 0.0924, 0.1609, 0.7751], ["O", 0.975, 0.481, 0.9615], ["O", 0.3935, 0.6831, 0.7399], ["In", 0.3445, 0.3412, 0.65], ["O", 0.3107, 0.1629, 0.9592], ["In", 0.5403, 0.4522, 0.8788], ["In", 0.0447, 0.6226, 0.8783], ["Y", 0.4867, 0.1679, 0.9354], ["O", 0.3249, 0.1663, 0.6278], ["O", 0.1689, 0.5803, 0.8482], ["O", 0.9037, 0.1791, 0.7905], ["Y", 0.7766, 0.2528, 0.7669], ["O", 0.9952, 0.9852, 0.9622], ["O", 0.195, 0.3621, 0.8004], ["O", 0.16, 0.3387, 0.9606], ["O", 0.7857, 0.4265, 0.7434], ["O", 0.5123, 0.514, 0.7377], ["In", 0.5426, 0.6506, 0.8239], ["O", 0.6842, 0.6138, 0.8487], ["O", 0.681, 0.3265, 0.9582], ["Y", 0.924, 0.4354, 0.7059], ["O", 0.6641, 0.1682, 0.6866], ["O", 0.985, 0.7473, 0.8508], ["O", 0.7824, 0.6175, 0.7868], ["In", 0.3181, 0.5682, 0.8788], ["O", 0.2688, 0.1225, 0.7944], ["O", 0.8613, 0.4588, 0.8561], ["O", 0.8392, 0.1787, 0.6252], ["O", 0.9212, 0.7548, 0.7407], ["O", 0.4704, 0.7646, 0.8552], ["O", 0.0252, 0.3342, 0.6787], ["In", 0.8378, 0.982, 0.9387], ["In", 0.3162, 0.8151, 0.9388], ["In", 0.1311, 0.481, 0.9358], ["O", 0.9287, 0.4263, 0.9087], ["In", 0.8604, 0.5535, 0.9356], ["In", 0.0343, 0.1979, 0.7097], ["O", 0.1556, 0.8155, 0.9622]]}, "structure_after_r2scan": {"lattice_angstrom": [[9.567, 5.524, 0.0], [-9.567, 5.524, 0.0], [0.0, 0.0, 47.648]], "sites_fractional": [["Ga", 0.0057, 0.504, 0.5897], ["Ga", 0.1702, 0.8363, 0.5894], ["Ga", 0.0039, 0.0038, 0.5894], ["Ga", 0.1712, 0.3386, 0.5879], ["Ga", 0.336, 0.6697, 0.589], ["Ga", 0.337, 0.1703, 0.589], ["Ga", 0.5055, 0.505, 0.5892], ["Ga", 0.6732, 0.8383, 0.5893], ["Ga", 0.5035, 0.0048, 0.5893], ["Ga", 0.6692, 0.3422, 0.5879], ["Ga", 0.8374, 0.6724, 0.5898], ["Ga", 0.8372, 0.1713, 0.5867], ["N", 0.1714, 0.6713, 0.5753], ["N", 0.3371, 0.0036, 0.5759], ["N", 0.1693, 0.1701, 0.5756], ["N", 0.3381, 0.5045, 0.5755], ["N", 0.5046, 0.8376, 0.5763], ["N", 0.5009, 0.3368, 0.5749], ["N", 0.6712, 0.6714, 0.5757], ["N", 0.8382, 0.0039, 0.5752], ["N", 0.669, 0.1724, 0.5755], ["N", 0.8395, 0.5069, 0.5758], ["N", 0.0034, 0.838, 0.5758], ["N", 0.005, 0.3383, 0.5749], ["Ga", 0.1673, 0.6674, 0.5346], ["Ga", 0.3337, 0.0003, 0.5348], ["Ga", 0.1668, 0.1668, 0.5346], ["Ga", 0.3343, 0.5008, 0.5345], ["Ga", 0.5006, 0.8338, 0.5349], ["Ga", 0.4997, 0.3337, 0.5343], ["Ga", 0.6675, 0.6672, 0.5347], ["Ga", 0.8341, 1.0, 0.5344], ["Ga", 0.6664, 0.1673, 0.5344], ["Ga", 0.8347, 0.5015, 0.5348], ["Ga", 0.0002, 0.8338, 0.5348], ["Ga", 0.0011, 0.3347, 0.5342], ["N", 0.0, 0.5, 0.5209], ["N", 0.1667, 0.8333, 0.5209], ["N", 0.0, 0.0, 0.5209], ["N", 0.1667, 0.3333, 0.5209], ["N", 0.3333, 0.6667, 0.5209], ["N", 0.3333, 0.1667, 0.5209], ["N", 0.5, 0.5, 0.5209], ["N", 0.6667, 0.8333, 0.5209], ["N", 0.5, 0.0, 0.5209], ["N", 0.6667, 0.3333, 0.5209], ["N", 0.8333, 0.6667, 0.5209], ["N", 0.8333, 0.1667, 0.5209], ["Ga", 0.0, 0.5, 0.4798], ["Ga", 0.1667, 0.8333, 0.4798], ["Ga", 0.0, 0.0, 0.4798], ["Ga", 0.1667, 0.3333, 0.4798], ["Ga", 0.3333, 0.6667, 0.4798], ["Ga", 0.3333, 0.1667, 0.4798], ["Ga", 0.5, 0.5, 0.4798], ["Ga", 0.6667, 0.8333, 0.4798], ["Ga", 0.5, 0.0, 0.4798], ["Ga", 0.6667, 0.3333, 0.4798], ["Ga", 0.8333, 0.6667, 0.4798], ["Ga", 0.8333, 0.1667, 0.4798], ["N", 0.1667, 0.6667, 0.4664], ["N", 0.3333, 1.0, 0.4664], ["N", 0.1667, 0.1667, 0.4664], ["N", 0.3333, 0.5, 0.4664], ["N", 0.5, 0.8333, 0.4664], ["N", 0.5, 0.3333, 0.4664], ["N", 0.6667, 0.6667, 0.4664], ["N", 0.8333, 1.0, 0.4664], ["N", 0.6667, 0.1667, 0.4664], ["N", 0.8333, 0.5, 0.4664], ["N", 0.0, 0.8333, 0.4664], ["N", 1.0, 0.3333, 0.4664], ["Ga", 0.1667, 0.6667, 0.4253], ["Ga", 0.3333, 1.0, 0.4253], ["Ga", 0.1667, 0.1667, 0.4253], ["Ga", 0.3333, 0.5, 0.4253], ["Ga", 0.5, 0.8333, 0.4253], ["Ga", 0.5, 0.3333, 0.4253], ["Ga", 0.6667, 0.6667, 0.4253], ["Ga", 0.8333, 1.0, 0.4253], ["Ga", 0.6667, 0.1667, 0.4253], ["Ga", 0.8333, 0.5, 0.4253], ["Ga", 0.0, 0.8333, 0.4253], ["Ga", 1.0, 0.3333, 0.4253], ["N", 0.0, 0.5, 0.4119], ["N", 0.1667, 0.8333, 0.4119], ["N", 0.0, 0.0, 0.4119], ["N", 0.1667, 0.3333, 0.4119], ["N", 0.3333, 0.6667, 0.4119], ["N", 0.3333, 0.1667, 0.4119], ["N", 0.5, 0.5, 0.4119], ["N", 0.6667, 0.8333, 0.4119], ["N", 0.5, 0.0, 0.4119], ["N", 0.6667, 0.3333, 0.4119], ["N", 0.8333, 0.6667, 0.4119], ["N", 0.8333, 0.1667, 0.4119], ["Ga", 0.0, 0.5, 0.3708], ["Ga", 0.1667, 0.8333, 0.3708], ["Ga", 0.0, 0.0, 0.3708], ["Ga", 0.1667, 0.3333, 0.3708], ["Ga", 0.3333, 0.6667, 0.3708], ["Ga", 0.3333, 0.1667, 0.3708], ["Ga", 0.5, 0.5, 0.3708], ["Ga", 0.6667, 0.8333, 0.3708], ["Ga", 0.5, 0.0, 0.3708], ["Ga", 0.6667, 0.3333, 0.3708], ["Ga", 0.8333, 0.6667, 0.3708], ["Ga", 0.8333, 0.1667, 0.3708], ["N", 0.1667, 0.6667, 0.3574], ["N", 0.3333, 1.0, 0.3574], ["N", 0.1667, 0.1667, 0.3574], ["N", 0.3333, 0.5, 0.3574], ["N", 0.5, 0.8333, 0.3574], ["N", 0.5, 0.3333, 0.3574], ["N", 0.6667, 0.6667, 0.3574], ["N", 0.8333, 1.0, 0.3574], ["N", 0.6667, 0.1667, 0.3574], ["N", 0.8333, 0.5, 0.3574], ["N", 0.0, 0.8333, 0.3574], ["N", 1.0, 0.3333, 0.3574], ["H", 0.3333, 1.0, 0.336], ["H", 0.1667, 0.1667, 0.336], ["H", 0.3333, 0.5, 0.336], ["H", 0.5, 0.8333, 0.336], ["H", 0.6667, 0.6667, 0.336], ["H", 0.6667, 0.1667, 0.336], ["H", 0.8333, 0.5, 0.336], ["H", 0.0, 0.8333, 0.336], ["H", 1.0, 0.3333, 0.336], ["Ga", 0.9963, 0.4968, 0.0005], ["Ga", 0.1633, 0.828, 0.0008], ["Ga", 0.9979, 0.9959, 0.0003], ["Ga", 0.1633, 0.3308, 0.9992], ["Ga", 0.3294, 0.6602, 0.9993], ["Ga", 0.3271, 0.1623, 0.9983], ["Ga", 0.496, 0.493, 0.0002], ["Ga", 0.661, 0.8274, 0.0009], ["Ga", 0.4967, 0.9956, 0.9989], ["Ga", 0.668, 0.3316, 0.9984], ["Ga", 0.8276, 0.6656, 0.0], ["Ga", 0.831, 0.1606, 0.0028], ["N", 0.1638, 0.6616, 0.0136], ["N", 0.3305, 0.9979, 0.0128], ["N", 0.1637, 0.1647, 0.013], ["N", 0.3305, 0.4958, 0.0134], ["N", 0.4943, 0.8293, 0.0131], ["N", 0.4983, 0.326, 0.0124], ["N", 0.6605, 0.6609, 0.0141], ["N", 0.8308, 0.993, 0.0143], ["N", 0.663, 0.1634, 0.013], ["N", 0.8301, 0.4983, 0.013], ["N", 0.9972, 0.8295, 0.0136], ["N", 0.9981, 0.331, 0.0137], ["Ga", 0.1666, 0.6661, 0.0544], ["Ga", 0.3333, 0.0004, 0.0539], ["Ga", 0.1667, 0.1668, 0.0541], ["Ga", 0.3331, 0.4998, 0.0542], ["Ga", 0.4989, 0.8329, 0.0542], ["Ga", 0.4999, 0.332, 0.0538], ["Ga", 0.6658, 0.6658, 0.0546], ["Ga", 0.8333, 0.9986, 0.0549], ["Ga", 0.6653, 0.1664, 0.0542], ["Ga", 0.8326, 0.4997, 0.0541], ["Ga", 0.9996, 0.8328, 0.0544], ["Ga", 0.0007, 0.3337, 0.0546], ["N", 0.0, 0.5, 0.0679], ["N", 0.1667, 0.8333, 0.0679], ["N", 0.0, 0.0, 0.0679], ["N", 0.1667, 0.3333, 0.0679], ["N", 0.3333, 0.6667, 0.0679], ["N", 0.3333, 0.1667, 0.0679], ["N", 0.5, 0.5, 0.0679], ["N", 0.6667, 0.8333, 0.0679], ["N", 0.5, 0.0, 0.0679], ["N", 0.6667, 0.3333, 0.0679], ["N", 0.8333, 0.6667, 0.0679], ["N", 0.8333, 0.1667, 0.0679], ["Ga", 0.0, 0.5, 0.109], ["Ga", 0.1667, 0.8333, 0.109], ["Ga", 0.0, 0.0, 0.109], ["Ga", 0.1667, 0.3333, 0.109], ["Ga", 0.3333, 0.6667, 0.109], ["Ga", 0.3333, 0.1667, 0.109], ["Ga", 0.5, 0.5, 0.109], ["Ga", 0.6667, 0.8333, 0.109], ["Ga", 0.5, 0.0, 0.109], ["Ga", 0.6667, 0.3333, 0.109], ["Ga", 0.8333, 0.6667, 0.109], ["Ga", 0.8333, 0.1667, 0.109], ["N", 0.1667, 0.6667, 0.1225], ["N", 0.3333, 1.0, 0.1225], ["N", 0.1667, 0.1667, 0.1225], ["N", 0.3333, 0.5, 0.1225], ["N", 0.5, 0.8333, 0.1225], ["N", 0.5, 0.3333, 0.1225], ["N", 0.6667, 0.6667, 0.1225], ["N", 0.8333, 1.0, 0.1225], ["N", 0.6667, 0.1667, 0.1225], ["N", 0.8333, 0.5, 0.1225], ["N", 0.0, 0.8333, 0.1225], ["N", 1.0, 0.3333, 0.1225], ["Ga", 0.1667, 0.6667, 0.1635], ["Ga", 0.3333, 1.0, 0.1635], ["Ga", 0.1667, 0.1667, 0.1635], ["Ga", 0.3333, 0.5, 0.1635], ["Ga", 0.5, 0.8333, 0.1635], ["Ga", 0.5, 0.3333, 0.1635], ["Ga", 0.6667, 0.6667, 0.1635], ["Ga", 0.8333, 1.0, 0.1635], ["Ga", 0.6667, 0.1667, 0.1635], ["Ga", 0.8333, 0.5, 0.1635], ["Ga", 0.0, 0.8333, 0.1635], ["Ga", 1.0, 0.3333, 0.1635], ["N", 0.0, 0.5, 0.177], ["N", 0.1667, 0.8333, 0.177], ["N", 0.0, 0.0, 0.177], ["N", 0.1667, 0.3333, 0.177], ["N", 0.3333, 0.6667, 0.177], ["N", 0.3333, 0.1667, 0.177], ["N", 0.5, 0.5, 0.177], ["N", 0.6667, 0.8333, 0.177], ["N", 0.5, 0.0, 0.177], ["N", 0.6667, 0.3333, 0.177], ["N", 0.8333, 0.6667, 0.177], ["N", 0.8333, 0.1667, 0.177], ["Ga", 0.0, 0.5, 0.218], ["Ga", 0.1667, 0.8333, 0.218], ["Ga", 0.0, 0.0, 0.218], ["Ga", 0.1667, 0.3333, 0.218], ["Ga", 0.3333, 0.6667, 0.218], ["Ga", 0.3333, 0.1667, 0.218], ["Ga", 0.5, 0.5, 0.218], ["Ga", 0.6667, 0.8333, 0.218], ["Ga", 0.5, 0.0, 0.218], ["Ga", 0.6667, 0.3333, 0.218], ["Ga", 0.8333, 0.6667, 0.218], ["Ga", 0.8333, 0.1667, 0.218], ["N", 0.1667, 0.6667, 0.2315], ["N", 0.3333, 1.0, 0.2315], ["N", 0.1667, 0.1667, 0.2315], ["N", 0.3333, 0.5, 0.2315], ["N", 0.5, 0.8333, 0.2315], ["N", 0.5, 0.3333, 0.2315], ["N", 0.6667, 0.6667, 0.2315], ["N", 0.8333, 1.0, 0.2315], ["N", 0.6667, 0.1667, 0.2315], ["N", 0.8333, 0.5, 0.2315], ["N", 0.0, 0.8333, 0.2315], ["N", 1.0, 0.3333, 0.2315], ["H", 0.3333, 1.0, 0.2529], ["H", 0.1667, 0.1667, 0.2529], ["H", 0.3333, 0.5, 0.2529], ["H", 0.5, 0.8333, 0.2529], ["H", 0.6667, 0.6667, 0.2529], ["H", 0.6667, 0.1667, 0.2529], ["H", 0.8333, 0.5, 0.2529], ["H", 0.0, 0.8333, 0.2529], ["H", 1.0, 0.3333, 0.2529], ["O", 0.8691, 0.1299, 0.9064], ["O", 0.9212, 0.4571, 0.7979], ["O", 0.1837, 0.3702, 0.9026], ["O", 0.3225, 0.9685, 0.8462], ["In", 0.4004, 0.0708, 0.7654], ["In", 0.8368, 0.5766, 0.8257], ["In", 0.3243, 0.3502, 0.9346], ["O", 0.181, 0.1447, 0.8487], ["Y", 0.0032, 0.6427, 0.766], ["In", 0.1923, 0.0072, 0.6529], ["In", 0.8238, 0.8235, 0.7668], ["O", 0.3569, 0.5041, 0.6824], ["In", 0.3699, 0.3569, 0.7119], ["In", 0.8355, 0.034, 0.8212], ["In", 0.4848, 0.159, 0.699], ["O", 0.2411, 0.8958, 0.7436], ["O", 0.4598, 0.551, 0.9079], ["In", 0.3441, 0.3114, 0.8227], ["O", 0.3161, 0.9767, 0.9129], ["O", 0.8638, 0.0342, 0.6815], ["In", 0.2949, 0.0905, 0.878], ["O", 0.0414, 0.0545, 0.7358], ["O", 0.4449, 0.235, 0.7359], ["In", 0.8362, 0.8501, 0.6566], ["In", 0.0538, 0.4084, 0.8195], ["In", 0.3509, 0.5154, 0.7674], ["Y", 0.5286, 0.1315, 0.8274], ["O", 0.216, 0.3391, 0.7406], ["O", 0.4909, 0.4758, 0.9618], ["O", 0.5825, 0.0473, 0.7452], ["Y", 0.2817, 0.7624, 0.7141], ["O", 0.97, 0.9647, 0.7975], ["O", 0.4103, 0.2699, 0.9046], ["In", 0.0081, 0.6687, 0.6513], ["O", 0.0788, 0.0127, 0.8984], ["O", 0.5142, 0.5023, 0.6275], ["Y", 0.8606, 0.7807, 0.882], ["O", 0.7252, 0.8316, 0.9091], ["O", 0.4021, 0.4822, 0.8504], ["O", 0.0045, 0.7348, 0.9099], ["In", 0.5108, 0.8354, 0.6472], ["In", 0.6269, 0.6494, 0.9377], ["O", 0.6843, 0.8469, 0.7984], ["O", 0.1472, 0.6471, 0.6795], ["In", 0.6209, 0.4384, 0.764], ["In", 0.5495, 0.6845, 0.7088], ["O", 0.8786, 0.2234, 0.729], ["In", 0.8206, 0.278, 0.8739], ["O", 0.2973, 0.9833, 0.6893], ["O", 0.6574, 0.8224, 0.9625], ["O", 0.4893, 0.4717, 0.7942], ["O", 0.5207, 0.0121, 0.6287], ["O", 0.4531, 0.9549, 0.7967], ["In", 0.6726, 0.5114, 0.6553], ["O", 0.8368, 0.9504, 0.8592], ["O", 0.9772, 0.2603, 0.8512], ["O", 0.0973, 0.5841, 0.7343], ["O", 0.807, 0.6642, 0.9617], ["O", 0.1448, 0.7663, 0.8012], ["In", 0.9967, 0.1802, 0.649], ["In", 0.7086, 0.0287, 0.7109], ["In", 0.8143, 0.2613, 0.9363], ["O", 0.3108, 0.649, 0.9603], ["Y", 0.6585, 0.9481, 0.8806], ["O", 0.5158, 0.8492, 0.6905], ["O", 0.8397, 0.6824, 0.6291], ["O", 0.6513, 0.1673, 0.9034], ["O", 0.346, 0.6703, 0.6281], ["O", 0.4847, 0.994, 0.9598], ["O", 0.4975, 0.3381, 0.6795], ["O", 0.8299, 0.1387, 0.9648], ["O", 0.1762, 0.3447, 0.6277], ["In", 0.0958, 0.9192, 0.7171], ["O", 0.6855, 0.8521, 0.6282], ["O", 0.3997, 0.6773, 0.7979], ["In", 0.1281, 0.9474, 0.936], ["O", 0.1651, 0.8397, 0.6277], ["O", 0.0155, 0.8525, 0.6762], ["O", 0.6939, 0.8596, 0.7383], ["O", 0.6918, 0.1009, 0.8455], ["O", 0.0285, 0.5155, 0.6276], ["In", 0.1899, 0.5171, 0.6546], ["Y", 0.1279, 0.9339, 0.8208], ["In", 0.6883, 0.2003, 0.6445], ["O", 0.2293, 0.6597, 0.9058], ["In", 0.3166, 0.7774, 0.8242], ["O", 0.6807, 0.6825, 0.6787], ["O", 0.1901, 0.1918, 0.6797], ["O", 0.4863, 0.2781, 0.8499], ["In", 0.0518, 0.174, 0.8811], ["O", 0.667, 0.3521, 0.6265], ["O", 0.7175, 0.5611, 0.9067], ["In", 0.5372, 0.8581, 0.7692], ["O", 0.0064, 0.012, 0.6293], ["O", 0.8397, 0.5103, 0.6751], ["O", 0.5919, 0.2507, 0.7874], ["Y", 0.1007, 0.1693, 0.775], ["O", 0.9784, 0.4798, 0.9613], ["O", 0.4034, 0.693, 0.7403], ["In", 0.3494, 0.3476, 0.6498], ["O", 0.3122, 0.159, 0.9588], ["In", 0.5464, 0.4545, 0.8785], ["In", 0.0527, 0.6285, 0.8781], ["Y", 0.4943, 0.1691, 0.9345], ["O", 0.3295, 0.1722, 0.6277], ["O", 0.1767, 0.5874, 0.8482], ["O", 0.9134, 0.1904, 0.7916], ["Y", 0.7824, 0.2575, 0.7674], ["O", 0.9967, 0.9867, 0.9611], ["O", 0.2032, 0.3719, 0.7997], ["O", 0.1637, 0.3391, 0.9604], ["O", 0.7947, 0.4333, 0.744], ["O", 0.5217, 0.5229, 0.7377], ["In", 0.5505, 0.6582, 0.8242], ["O", 0.6942, 0.6245, 0.849], ["O", 0.6844, 0.3274, 0.9583], ["Y", 0.93, 0.441, 0.7061], ["O", 0.6707, 0.1753, 0.6871], ["O", 0.9946, 0.7537, 0.85], ["O", 0.7898, 0.6247, 0.7866], ["In", 0.3261, 0.5742, 0.8787], ["O", 0.2753, 0.1293, 0.7931], ["O", 0.8634, 0.4663, 0.8571], ["O", 0.842, 0.1813, 0.6254], ["O", 0.9366, 0.7662, 0.7413], ["O", 0.481, 0.7739, 0.8561], ["O", 0.0307, 0.3407, 0.6788], ["In", 0.8306, 0.9822, 0.9411], ["In", 0.322, 0.8179, 0.9389], ["In", 0.1393, 0.4849, 0.9357], ["O", 0.9378, 0.4309, 0.9086], ["In", 0.8693, 0.5603, 0.9355], ["In", 0.0434, 0.2063, 0.7097], ["O", 0.158, 0.8153, 0.9622]]}, "definitions": "The barrier for holes is the channel's valence edge less the insulator's, and that for electrons is the insulator's conduction edge less the channel's. By our own rule, the glass's valence edge passes over one filled level for every 20 anions, which in oxides usually puts it 0.2 to 0.7 eV under the highest, and with nitrogen can put it further. Its conduction edge passes over up to as many empty levels that are spread over fewer than ten atoms.", "run_times": ["r²SCAN and HSE06 on the channel's crystal (4 atoms): 11 s on 16 vCPUs (Intel Xeon).", "melt, quench and vibrations of the glass with PET-MAD, 6 runs (115 atoms): 1,136 to 2,572 s each on 4 vCPUs (AMD EPYC, Intel Xeon).", "r²SCAN relaxation of the glass in the DFT code, 6 runs (115 atoms): 101 to 477 s each on 16 vCPUs (AMD EPYC, Intel Xeon).", "levels of the glass in the DFT code, once with HSE06 and twice with dielectric-dependent PBE0, 6 runs (115 atoms): 324 to 679 s each on 16 vCPUs (AMD EPYC, Intel Xeon).", "melt and quench of the insulator on the channel with PET-MAD, 10 runs (302 atoms): 774 to 1,730 s each on 16 vCPUs (AMD EPYC, Intel Xeon).", "r²SCAN relaxation of the stack in the DFT code, 10 runs (392 atoms): 399 to 1,588 s each on 16 vCPUs (AMD EPYC, Intel Xeon)."]}